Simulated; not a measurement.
{"formula": "Rb4AuO", "space_group": "Cmcm", "property": "optical response and colour of a metal", "method": {"name": "r²SCAN+rVV10", "program": "dft", "known_error": "In our tests on 21 metals, its reflectance near 633 nm missed the measured one by 4 percentage points in the median, but by 19 to 28 in copper, TiN and AuAl₂, and in an earlier test by 38 in VN."}, "notes": ["The spectrum is that of independent particles, without local fields or spin–orbit coupling. The free electrons' damping isn't calculated, but taken as 0.1 eV. The transitions between bands are smeared by 0.1 eV, and their lifetimes, which would smooth peaks and dips, are left out.", "A reflectance is a flat surface's at normal incidence, and the colour is that of its mirror reflection in daylight. They and ε are means over polarisations. The film is free-standing and has that mean ε, and the sunlight is AM1.5G. The sphere is far smaller than the wavelength, and a value for a range is a mean over photon energy. The dip is the lowest clear local minimum from 390 to 750 nm, and its place is only rough.", "Local fields would change ε most for light polarised perpendicular to its layers.", "The lowest plasmon is taken as the first energy at which ε₁ rises through zero with an ε₂ under 2, or under 5 if that zero is sharp. The strongest peak of energy loss can lie far higher."], "values": {"unscreened_plasma_energy_of_free_electrons_eV": 1.6, "least_unscreened_plasma_energy_over_polarisations_eV": 0.86, "polarisation_of_plasmon_and_onset": "along c", "lowest_plasmon_eV": 6.15, "interband_onset_eV": null, "reflectance_percent": {"450 nm": 5, "550 nm": 4, "633 nm": 6, "650 nm": 8}, "permittivity_at_633_nm": {"ε1": 0.88, "ε2": 1.1}, "dip_in_reflectance": {"wavelength_nm": 570, "reflectance_percent": 4}, "interband_ε2": {"0.5 eV": 11, "0.75 eV": 5.9, "1 eV": 4.3, "1.25 eV": 4.2, "1.5 eV": 2.1, "2 eV": 1.0, "3 eV": 0.73, "5 eV": 2.7}, "colour_CIELAB": {"L*": 24, "a*": 8, "b*": -3, "C*": 8}, "sunlight_absorbed_by_an_opaque_piece_percent": 78, "daylight_through_a_10_nm_film_percent": 90, "width_of_hyperbolic_range_eV": 0.0, "absorption_of_a_small_sphere_in_water_um2_per_um3": {"400 to 700 nm": 8.2, "700 to 1350 nm": 22}, "mean_interband_ε2_from_800_to_2500_nm": 5.1}, "structure": {"cell": {"a": 5.386, "b": 23.783, "c": 7.639}, "sites": [["Rb", "4a", 0, 0, 0], ["Rb", "4c", 0, 0.4269, 0.25], ["Rb", "8f", 0, 0.1603, 0.0053], ["Au", "4c", 0, 0.5773, 0.25], ["O", "4c", 0, 0.9118, 0.25]], "relaxed_in": "r²SCAN+rVV10", "starting_structure": "a calculated one from the Alexandria database"}, "ground_state": {"method": "r²SCAN+rVV10", "program": "dft", "energy_above_hull_meV_per_atom": 18, "magnetic_order": "none"}, "notes_on_the_results": {"notes": ["The free electrons' plasma energy is 1.60 eV (1.6 along a, 0.9 along b and 2.1 along c). The plasmon is given for light polarised along c, where the crystal conducts best. That polarisation's ε₁ first rises through zero at 1.16 eV, but with an ε₂ of 2.5 that is too damped to count as a plasmon. With such a loss a zero counts only if its width is under a fifth of its energy, and this one's width is more than that energy. The lowest zero that is sharp, or has little loss, is the plasmon at 6.15 eV. By axis, the lowest plasmons are: 1.57 eV along a, 1.82 eV (a zero at 0.75 eV is too damped) along b and 6.15 eV (a zero at 1.16 eV is too damped) along c.", "Up to 8 eV, the mean ε₂ of the transitions between bands has a local peak of 3.2 at 4.6 eV. For light polarised along c, the ε₂ of the transitions between bands is already over 1 at 0.3 eV, the lowest energy that is looked at, so no onset is given. But it falls under 1 higher up. Counting only energies below 5 eV, it stays there longest from 2.13 eV, and that stretch ends at 3.65 eV. A clear window, in which it stays under 1 just above the plasmon, is looked for only where the plasmon lies under 5 eV.", "At 633 nm, depending on the polarisation, it reflects 5% along a, 8% along b and 6% along c, a contrast of 3 points.", "Between 0.5 and 5 eV, a small sphere of it in water absorbs with its most prominent peak at 1.44 eV, where its cross-section for each volume is 30 μm² per μm³ and ε is −2.6 + 2.5i for the polarisation that absorbs most. By 5 eV that cross-section has risen further, to 44. The sphere's plasmon needs ε₁ near −3.5 and a small ε₂.", "From 1.16 eV to 1.81 eV, ε₁ is negative for one polarisation and positive for another, and that is the widest of several such stretches. But to count as hyperbolic it has to be larger in size than ε₂ in both, and no such range is 0.05 eV wide. Within that stretch it comes nearest at 1.71 eV, where ε is 0.35 + 1.3i along a, −0.54 + 1.4i along b and 0.74 + 2.0i along c.", "The remaining notes are on the crystal's structure and ground state.", "The crystal's relaxation began in space group Cmc2_1 with 12 atoms in the primitive cell, and ended within 0.03 Å of the higher symmetry of space group Cmcm."]}, "run_times": {"this_property": ["r²SCAN+rVV10 single point with independent-particle optics (12 atoms, 120 k-points, 190 bands, k·p interpolation between the k-points): 43 s on 16 vCPUs (AMD EPYC)."]}}